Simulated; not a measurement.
{"formula": "CuMnZrS4", "space_group": "Imma", "property": "lattice thermal conductivity", "of": {"temperature_K": 300}, "method": {"name": "the phonons' Boltzmann equation with three-phonon, four-phonon and isotope scattering but none by electrons or spins, and wave-like tunnelling between branches, on forces from r²SCAN", "program": "The DFT code, phono3py 4.13 and FourPhonon 1.3, with our own scripts for the force constants", "known_error": "In our test on six metals, against the lattice's part in published calculations that have the electrons' scattering, three came within 15% and three were about 2 to 4 times too high, and four carbides and nitrides that we checked for their high values were 4 to 9 times too high."}, "notes": ["The crystal is taken as perfectly ordered, and any mixing of its elements on one kind of site, as in a solid solution, would usually lower the conductivity, and greatly if their masses differ widely.", "The conductivity is a mean over directions, for the perfect lattice as it is at 0 K, whether or not that survives to this temperature.", "The force constants were fitted to the forces in 98 randomly displaced supercells, without the long-range forces of Born charges, which need a gap.", "The forces are those of the ferromagnetic state that was calculated, at 0 K. Heat that the spins carry is left out, and so is their scattering of phonons. That scattering would lower the lattice's part, above all where the spins are disordered.", "In r²SCAN the crystal has no gap, or one of under 0.1 eV. Heat that electrons carry, which is most of a good metal's, is left out, and so is their scattering of phonons. In our test, InAs, InSb and black phosphorus, whose calculated gaps are under 0.1 eV, came within 13% of their measured conductivities. Cu, TiC and θ-TaN came within 15% of the lattice's part in published calculations that have that scattering, but W was 4 times as high. Al was about 2 to 3.5 times as high as published even without it. TiN, HfN, TaC and NbC, which were checked for their high values, were 4 to 9 times as high as published lattice parts.", "The strongest bonds set the cubic forces' share, which says little of a loosely held atom.", "The carriers' medians are weighted by the heat that each mode carries, and that of the free path needn't be the product of the other two. These medians follow whichever modes still carry the heat, so more scattering can raise them.", "Branches are counted from the lowest at each wavevector.", "The phonons' mesh has 490 wavevectors, and a listed mode's share of the heat is that of all its equivalent wavevectors together. The modes nearest Γ also stand for the longer waves that the mesh misses, so their shares, and those of the lowest frequencies, depend on the mesh.", "Tunnelling between branches is in the conductivity, and is left out of the shares of the heat and of the medians.", "An element's sites are numbered in the order in which the structure lists them.", "The heat capacity and the diffusivity too are the vibrations' alone.", "The supercells' electrons are smeared by 0.2 eV, which weakens any anomaly that comes from the Fermi surface.", "Wavevectors q are in the reciprocal axes of the conventional cell.", "The remaining notes are on the crystal's structure and ground state.", "Without a U, r²SCAN can turn an insulating sulfide or selenide with moments into a metal, as r²SCAN did GaV₄S₈ in our tests, though most such metals had no gap in HSE06 either.", "r²SCAN can give a metal moments that are too large, or that the real one lacks, and can choose the wrong order."], "caution": "Some of these results are doubtful; see the notes after them.", "values": {"conductivity_W_per_m_K": 3.0, "conductivity_by_axis_W_per_m_K": {"a": 3.6, "b": 3.0, "c": 2.5}, "isotopically_pure_conductivity_W_per_m_K": 3.0, "conductivity_in_100_nm_grains_W_per_m_K": 1.9, "conductivity_by_axis_within_one_100_nm_grain_W_per_m_K": {"a": 2.4, "b": 1.9, "c": 1.5}, "frequency_below_which_heat_is_carried_in_100_nm_grains_cm-1": {"50%": 51, "90%": 143}, "percent_of_heat_by_the_lowest_three_branches_in_100_nm_grains": 68, "lattice_thermal_diffusivity_mm2_per_s": 1.5, "isochoric_heat_capacity_MJ_per_m3_K": 1.98, "heat_carriers": {"median_free_path_nm": 48, "median_speed_km_per_s": 2.8, "median_lifetime_ps": 17, "percent_of_heat_capacity_that_carries_half_the_heat": 0.34}, "frequency_below_which_heat_is_carried_cm-1": {"50%": 42, "90%": 117}, "percent_of_heat_by_frequency_cm-1": {"0 to 40": 48, "40 to 60": 28, "60 to 80": 6, "80 to 100": 4, "100 to 120": 3, "120 to 140": 3, "140 to 160": 2, "over 160": 5}, "percent_of_heat_by_branch": {"1": 19, "2": 38, "3": 24, "4": 1, "5": 2, "6": 2, "7 to 42": 15}, "modes_that_carry_the_most_heat": [{"branch": 3, "at": "q = (0, 1/7, 0)", "equivalent_wavevectors": 2, "frequency_cm-1": 36, "speed_km_per_s": 5.3, "lifetime_ps": 38, "percent_of_heat": 4.5}, {"branch": 3, "at": "q = (1/7, 0, 0)", "equivalent_wavevectors": 2, "frequency_cm-1": 38, "speed_km_per_s": 5.7, "lifetime_ps": 34, "percent_of_heat": 4.5}, {"branch": 2, "at": "q = (0, 0, 1/5)", "equivalent_wavevectors": 2, "frequency_cm-1": 20, "speed_km_per_s": 3.0, "lifetime_ps": 110, "percent_of_heat": 4.2}, {"branch": 3, "at": "q = (1/7, 0, 1/5)", "equivalent_wavevectors": 4, "frequency_cm-1": 51, "speed_km_per_s": 5.3, "lifetime_ps": 20, "percent_of_heat": 4.2}, {"branch": 2, "at": "q = (0, 1/7, 0)", "equivalent_wavevectors": 2, "frequency_cm-1": 20, "speed_km_per_s": 3.0, "lifetime_ps": 110, "percent_of_heat": 4.1}, {"branch": 2, "at": "q = (1/7, 1/7, 0)", "equivalent_wavevectors": 4, "frequency_cm-1": 29, "speed_km_per_s": 2.9, "lifetime_ps": 62, "percent_of_heat": 3.8}, {"branch": 2, "at": "q = (1/7, 1/7, 1/5)", "equivalent_wavevectors": 8, "frequency_cm-1": 35, "speed_km_per_s": 2.9, "lifetime_ps": 33, "percent_of_heat": 3.6}, {"branch": 3, "at": "q = (0, 1/7, 1/5)", "equivalent_wavevectors": 4, "frequency_cm-1": 51, "speed_km_per_s": 5.3, "lifetime_ps": 17, "percent_of_heat": 3.5}], "heat_capacity_weighted_anharmonic_linewidth_percent_of_frequency": 4.3, "cubic_forces_at_classical_thermal_displacements_percent_of_harmonic": 22, "four_phonon_percent_of_heat_carrying_phonons_scattering": 9, "tunnelling_percent_of_conductivity": 10}, "structure": {"cell": {"a": 7.297, "b": 7.26, "c": 10.156}, "sites": [["Cu", "4e", 0, 0.25, 0.619], ["Mn", "4a", 0, 0, 0], ["Zr", "4c", 0.25, 0.25, 0.25], ["S", "8h", 0, 0.0023, 0.245], ["S", "8i", 0.2344, 0.25, 0.999]], "relaxed_in": "r²SCAN", "starting_structure": "a calculated one, made by putting other elements into a structure from the Materials Project or the Crystallography Open Database and relaxing it with the learned potential PET-OMat"}, "ground_state": {"method": "r²SCAN", "program": "dft", "energy_above_hull_meV_per_atom": 11, "magnetic_order": "ferromagnetic"}, "notes_on_the_results": {"notes": ["The conductivity would be 9% higher without four-phonon scattering, and unchanged in the relaxation-time approximation.", "Our own correction for the longest sound waves, which phono3py's mesh samples poorly, gives 18% of the conductivity.", "The grains' walls are taken to scatter every phonon. The conductivity in grains includes 0.29 W/(m K) of tunnelling, which was calculated again with the walls' scattering added to the modes' widths. The values by axis within one grain include tunnelling.", "Tunnelling isn't calculated again for the mean values without four-phonon scattering and with one isotope of each element, but is held at 0.29 W/(m K).", "By the fitted force constants, the lowest optical mode at Γ is 70 cm⁻¹, with 65% of its kinetic energy on Zr, 19% on S (16% on S2) and 16% on Mn; and the lowest mode of the waves that double the cell, at q = (0, 1/2, 1/2), is 42 cm⁻¹, moving the atoms mostly along a, with 61% of its kinetic energy on Zr and 27% on S (21% on S1). A mode can be low because its atoms are heavy, so these shares needn't show which atom is held most loosely.", "At 300 K its phonons are strongly damped. Heat then also shifts their frequencies, which is left out, and can change the value by a third or more.", "A separate calculation of its harmonic spectrum, by frozen waves, found no imaginary mode at its own wavevectors."]}, "run_times": {"this_property": ["Drawing of randomly displaced supercells: 2 s on 4 vCPUs (AMD EPYC).", "r²SCAN single point, 104 runs (spin-polarised): from 34 s (42 atoms, 24 k-points) to 3.2 min (70 atoms, 36 k-points) on 16 vCPUs, summing to 2.2 h.", "phono3py and FourPhonon, phonon Boltzmann transport with three-phonon scattering and randomly sampled four-phonon processes, after a fit of force constants to given forces (14 atoms, 490 three-phonon q-points): 4.0 min on 16 vCPUs (AMD EPYC).", "Together these used 36 vCPU-hours."]}}